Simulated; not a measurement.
{"formula": "Sr7CaMn4Fe4O24", "space_group": "R3m", "property": "electric field gradients and quadrupole couplings", "method": {"name": "r²SCAN+U (U = 1.7 eV on Mn and 2.5 eV on Fe)", "program": "dft", "known_error": "In our tests on 74 crystals, none a known magnet or with a U, 83 quadrupole couplings lay typically 10% from the measured ones, but small ones can be far off, and in four salts with nearly degenerate d orbitals Fe's Mössbauer splittings were mostly 1.6 to 3 times too large."}, "notes": ["The gradients are for atoms at rest. Vzz is the tensor's principal value of largest size. A coupling is the size of eQVzz/h, for the isotope's tabulated quadrupole moment Q (Stone, IAEA, INDC(NDS)-0833, 2021). A site's number counts its element's sites in the structure's order.", "The gradients are those of the magnetic state, whose order, uneven filling of the orbitals or slight distortion can give a site a gradient or an asymmetry that the structure's symmetry forbids. Where it makes a site's atoms differ, the largest is given. An NQR line leaves out the hyperfine field of that order, which would split it.", "The remaining notes are on the crystal's structure and ground state.", "r²SCAN+U can choose the wrong magnetic order, or give one to a crystal that really has none."], "caution": "Some of these results are doubtful; see the notes after them.", "values": {"sites": {"Sr1": {"Vzz_1e21_V_per_m2": 0.21, "asymmetry": 0.0, "isotope": "87Sr", "quadrupole_coupling_size_MHz": 1.55, "highest_NQR_line_MHz": 0.259}, "Sr2": {"Vzz_1e21_V_per_m2": -0.36, "asymmetry": 0.3, "isotope": "87Sr", "quadrupole_coupling_size_MHz": 2.67, "highest_NQR_line_MHz": 0.442}, "Sr3": {"Vzz_1e21_V_per_m2": -0.67, "asymmetry": 0.47, "isotope": "87Sr", "quadrupole_coupling_size_MHz": 4.92, "highest_NQR_line_MHz": 0.805}, "Ca": {"Vzz_1e21_V_per_m2": 0.0}, "Mn1": {"Vzz_1e21_V_per_m2": -0.07, "asymmetry": 0.0, "Vzz_axis": "along c", "isotope": "55Mn", "quadrupole_coupling_size_MHz": 0.585, "highest_NQR_line_MHz": 0.175}, "Mn2": {"Vzz_1e21_V_per_m2": 2.68, "asymmetry": 0.03, "Vzz_axis": "towards a neighbouring O", "isotope": "55Mn", "quadrupole_coupling_size_MHz": 21.3, "highest_NQR_line_MHz": 6.4}, "Fe1": {"Vzz_1e21_V_per_m2": -0.02}, "Fe2": {"Vzz_1e21_V_per_m2": 1.51, "asymmetry": 0.03}, "O1": {"Vzz_1e21_V_per_m2": 13.3, "asymmetry": 0.04, "isotope": "17O", "quadrupole_coupling_size_MHz": 8.24, "highest_NQR_line_MHz": 2.47}, "O2": {"Vzz_1e21_V_per_m2": 11.8, "asymmetry": 0.01, "isotope": "17O", "quadrupole_coupling_size_MHz": 7.33, "highest_NQR_line_MHz": 2.2}, "O3": {"Vzz_1e21_V_per_m2": 11.8, "asymmetry": 0.05, "isotope": "17O", "quadrupole_coupling_size_MHz": 7.31, "highest_NQR_line_MHz": 2.19}, "O4": {"Vzz_1e21_V_per_m2": 13.2, "asymmetry": 0.0, "isotope": "17O", "quadrupole_coupling_size_MHz": 8.17, "highest_NQR_line_MHz": 2.45}, "O5": {"Vzz_1e21_V_per_m2": 12.0, "asymmetry": 0.07, "isotope": "17O", "quadrupole_coupling_size_MHz": 7.42, "highest_NQR_line_MHz": 2.22}, "O6": {"Vzz_1e21_V_per_m2": 12.0, "asymmetry": 0.09, "isotope": "17O", "quadrupole_coupling_size_MHz": 7.43, "highest_NQR_line_MHz": 2.22}}}, "structure": {"cell": {"a": 10.822, "c": 13.254}, "sites": [["Sr", "3a", 0, 0, 0], ["Sr", "9b", 0.1663, 0.8337, 0.3326], ["Sr", "9b", 0.1671, 0.8329, 0.8331], ["Ca", "3a", 0, 0, 0.4961], ["Mn", "3a", 0, 0, 0.2497], ["Mn", "9b", 0.1672, 0.8328, 0.0829], ["Fe", "3a", 0, 0, 0.7485], ["Fe", "9b", 0.1661, 0.8339, 0.5825], ["O", "9b", 0.0817, 0.9183, 0.6657], ["O", "9b", 0.0831, 0.9169, 0.1674], ["O", "9b", 0.2514, 0.7486, 0.0018], ["O", "9b", 0.2507, 0.7493, 0.4982], ["O", "18c", 0.0012, 0.2513, 0.0001], ["O", "18c", 0.0864, 0.4185, 0.1658]], "relaxed_in": "r²SCAN+U (U = 1.7 eV on Mn and 2.5 eV on Fe)", "starting_structure": "a calculated one from the Materials Project"}, "ground_state": {"method": "r²SCAN+U", "program": "dft", "energy_above_hull_meV_per_atom": 27, "magnetic_order": "ferrimagnetic"}, "notes_on_the_results": {"notes": ["By Löwdin's projections, Mn1's d orbitals hold 4.98 electrons, and dxy + dx²−y² − (dxz + dyz)/2 − dz² is +0.01, with z along the axis of Vzz; Mn2's d orbitals hold 4.99 electrons, and dxy + dx²−y² − (dxz + dyz)/2 − dz² is +0.06, with z along the axis of Vzz. These counts move charge from anions to cations, so they compare only between sites with like neighbours, and to about 0.03 electron. A positive imbalance makes Vzz more positive, but uneven p orbitals, which aren't counted, often outweigh it.", "At Ca, Vzz is under 0.005 in size, and is counted as zero.", "At Sr1, Sr2, Sr3, Fe1, Fe2, O1, O2, O3, O4, O5 and O6, a coarser mesh of k-points may change the gradient by up to a quarter, or by 0.04 × 10²¹ V/m² where it is small.", "At Fe1 the asymmetry comes out as 0.00. Only Vzz is given as a value, and it shows only that the gradient is near zero, since in a metal so small a one may be mostly the k-mesh's noise.", "The remaining notes are on the crystal's structure and ground state.", "The electrons with a U may settle in several states, and this is the lowest that a search found in this cell.", "The crystal comes out as a metal with its U, which suits insulators: a U favours moments, and an order of charges or orbitals that would open a gap can be missed."]}, "run_times": {"this_property": ["r²SCAN+U single point with electric field gradients, 2 runs (40 atoms, spin-polarised): 2.8 min (128 k-points) and 3.0 min (256 k-points) on 16 vCPUs (AMD EPYC).", "r²SCAN+U single point (40 atoms, 256 k-points, spin-polarised): 3.8 min on 16 vCPUs (AMD EPYC).", "Together these used 2.6 vCPU-hours."]}}